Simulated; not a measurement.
{"material": "P6₂22 NbSi₂(0001) on I4₁md NbAs(001)", "family": "joints between two conductors", "design": {"substrate": "NbAs", "film": "NbSi2", "fit": 1}, "method": "One abrupt interface between two stoichiometric slabs in vacuum, at 0 K, with the film strained to the substrate. Indices are on the axes of each space group's standard setting. Each crystal was relaxed beforehand in r²SCAN+rVV10 in VASP. The learned potential PET-MAD ranked its faces and endings, and with D3 chose the arrangement, and but for magnetic metals and some other magnets set the film's thinning and inner displacements and each slab's far face, which DFT holds as they are. On earlier builds of our DFT code (PAW, 480 eV, dipole correction), r²SCAN+rVV10 first relaxed up to 6 Å on each side of the interface, and the same atoms of each slab alone, for up to three pairs of endings. The reported pair is the one that then had the highest work of separation less the cost of its two cuts, which is the potential's. The (001) of NbAs is cut with its metal outermost. Wherever its bare slab's outer plane isn't yet wholly of As, the method starts that slab again with its outer bilayer slid and turned over, so that each Nb lies over an atom of As in the next bilayer, and each As over one of Nb. The film is then joined to the substrate again. PET-MAD, with D3, tries 48 placings of the two relaxed slabs as rigid bodies, and r²SCAN+rVV10 relaxes the best. That cell ends 0.94 J/m² above the first, so the first is reported. In the reported joined cell, NbAs's outer plane is still wholly of Nb. The other bare slab is the search's own, and may not be its lowest.", "check_against_measurements": {"summary": "The works were compared with published values for 30 pairs. The 6 pairs of solid elements, whose values rest on estimated surface energies, were 0.27 J/m² off (root mean square), but the 24 of a metal on a carbide, nitride or boride, mostly measured as liquid drops and then raised by 28% (the median by which the solid metals' calculated surface energies exceed their liquids' measured surface tensions), were 1.3 J/m² too high on average, and their differences hardly beat predicting none (1.15 against 1.26 J/m²). The work functions of 41 faces, nearly all of elements, were 0.31 eV off, and 0.11 eV too low on average. Works between other compounds, and the distance, are unchecked. About a fifth of the library was added after this comparison: most of its magnets, ordered alloys and semimetals, every crystal of over 24 atoms, and those with Pr, Nd or a noble gas.", "properties": {"work of separation": {"bar": "missed, with an error in a change of 1.18 J/m², against a bar of 0.45 and 1.44 for predicting no change", "least_change_taken_as_resolved": "1.45 J/m²"}, "contact potential": {"bar": "missed, with an error in a change of 0.41 eV, against a bar of 0.30 and 0.82 for predicting no change", "least_change_taken_as_resolved": "0.45 eV"}}}, "warnings": ["Nothing tests how far the two crystals would react in time, or whether this interface could be grown. Other faces, endings or oxygen contents can give very different values."], "caution": "Some of these results are doubtful; see the notes after them.", "substrate": {"formula": "NbAs", "space_group": "I4_1md", "lattice_lengths_A": [3.454, 3.454, 11.718], "face": "(001)", "cells_in_the_ending": 1, "outer_planes_before_relaxing": "Nb, As at 1.0 Å, Nb at 2.9 Å", "on_the_relaxed_bare_face": "each element's outermost atom lies at a depth of 0.0 Å for As and 1.0 Å for Nb", "bare_work_function_eV": 4.46}, "film": {"formula": "NbSi2", "space_group": "P6_222", "lattice_lengths_A": [4.785, 4.785, 6.576], "face": "(0001)", "cells_in_the_ending": 1, "outer_planes_before_relaxing": "NbSi₂, NbSi₂ at 2.2 Å", "on_the_relaxed_bare_face": "each element's outermost atom lies at a depth of 0.0 Å for Si and 0.2 Å for Nb", "note": "The lattice lengths are the unstrained crystal's, and the bare levels the strained film's.", "bare_work_function_eV": 4.22}, "fit": "3 cells of NbSi₂(0001) on 5 of NbAs(001), with [11-20] along [1-10], in 59.6 Å² and 94 atoms; the film is strained by +2.1% and −1.8% in the plane and +0.1% along its normal", "values": {"work_of_separation_J_per_m2": 2.66, "shortest_distance_across_A": 2.58, "contact_potential_eV": -0.23}, "standard_errors": {}, "definitions": {"work_of_separation_J_per_m2": "The energy to part the interface into two relaxed slabs, with the film still strained.", "shortest_distance_across_A": "The shortest distance between an atom of the substrate and one of the film.", "contact_potential_eV": "The film's work function less the substrate's, on the bare faces that join."}, "search": ["the learned potential PET-MAD, with D3's dispersion, relaxed 32 placings, and has a work of separation of 4.91 J/m² for this one, against its own bare slabs", "NbAs ends, before relaxing and in one cell of its face, in Nb, As at 1.0 Å, Nb at 2.9 Å", "NbSi₂ ends, before relaxing and in one cell of its face, in NbSi₂, NbSi₂ at 2.2 Å", "NbSi₂ is chiral, and the search may have laid it in either hand"], "other_endings": [], "bonding": "shortest distance across 2.58 Å (Si–Nb, the film's atom first); contacts within 1.17 times their covalent radii and 0.7 Å of both atoms' shortest: Si–Nb 16.8 per nm² at 2.58–2.86 Å, Nb–Nb 10.1 per nm² at 2.78–3.20 Å, Nb–As 3.4 per nm² at 3.28 Å", "structure": {"cell_A": [[3.454, 3.454, 0.0], [-10.361, 6.907, 0.0], [0.0, 0.0, 35.84]], "symbols": "As Nb As Nb As Nb As Nb As Nb As Nb As Nb As Nb As Nb As Nb As Nb As Nb As Nb As Nb As Nb As Nb As Nb As Nb As Nb As Nb Nb Si Si Nb Si Si Nb Si Si Nb Si Si Nb Si Si Nb Si Si Nb Si Si Nb Si Si Nb Si Si Nb Si Si Nb Si Si Nb Si Si Nb Si Si Nb Si Si Nb Si Si Nb Si Si Nb Si Si Nb Si Si", "substrate_atoms": 40, "positions_from_the_learned_potential_A": [[-5.18, 8.63, 6.51], [-6.91, 6.9, 7.43], [-6.91, 8.63, 9.43], [-5.18, 6.9, 10.4], [-6.91, 6.91, 12.37], [-5.18, 8.63, 13.36], [-8.59, 6.9, 15.33], [-6.84, 5.05, 16.31], [-1.73, 5.17, 6.51], [-3.45, 3.45, 7.43], [-3.45, 5.17, 9.43], [-1.73, 3.45, 10.4], [-3.44, 3.48, 12.34], [-1.7, 5.21, 13.27], [-5.05, 3.5, 15.23], [-0.0, 5.18, 16.19], [-5.18, 5.17, 6.51], [-3.45, 6.9, 7.43], [-6.91, 5.17, 9.43], [-1.73, 6.9, 10.4], [-3.45, 6.94, 12.37], [-5.16, 5.21, 13.31], [-5.23, 6.91, 15.33], [-3.33, 5.24, 16.07], [-8.64, 8.63, 6.51], [-6.91, 10.35, 7.43], [0.0, 1.72, 9.43], [-8.63, 6.9, 10.4], [-6.91, 10.33, 12.37], [-8.65, 8.61, 13.31], [1.6, 3.4, 15.23], [-6.98, 8.76, 16.31], [-1.73, 1.72, 6.51], [0.0, 3.45, 7.43], [0.0, 5.17, 9.43], [1.73, 3.45, 10.4], [-0.01, 3.43, 12.34], [-1.75, 1.7, 13.27], [-1.73, 3.45, 15.18], [-0.13, 1.67, 16.07], [-9.22, 7.49, 29.25], [-6.5, 8.34, 29.33], [-7.33, 5.48, 29.33], [-6.91, 6.91, 27.16], [-6.21, 9.57, 27.14], [-4.16, 7.7, 27.14], [-5.19, 8.63, 24.95], [-7.85, 7.92, 24.97], [-5.98, 5.89, 24.96], [-9.22, 7.5, 22.79], [-6.57, 8.31, 22.82], [-7.26, 5.5, 22.81], [-6.91, 6.91, 20.7], [-6.22, 9.58, 20.66], [-4.15, 7.68, 20.66], [-5.18, 8.63, 18.57], [-7.9, 7.79, 18.5], [-5.92, 6.03, 18.5], [-0.01, 5.19, 29.25], [-0.74, 2.58, 29.33], [1.88, 3.18, 29.33], [-1.16, 1.15, 27.16], [-0.45, 3.81, 27.14], [1.59, 1.94, 27.14], [0.57, 2.88, 24.95], [-2.1, 2.17, 24.97], [3.23, 3.59, 24.96], [-0.01, 5.18, 22.77], [-0.81, 2.55, 22.76], [1.95, 3.24, 22.77], [-1.16, 1.16, 20.58], [-0.46, 3.83, 20.55], [1.59, 1.96, 20.59], [0.64, 2.91, 18.38], [-1.96, 2.18, 18.27], [-0.05, 0.24, 18.35], [-4.61, 6.34, 29.25], [-5.34, 3.73, 29.33], [-2.73, 4.33, 29.33], [-2.31, 5.75, 27.16], [-5.06, 4.96, 27.14], [-3.01, 3.09, 27.14], [-4.04, 4.03, 24.95], [-3.25, 6.77, 24.97], [-1.37, 4.74, 24.96], [-4.61, 6.31, 22.79], [-5.42, 3.67, 22.77], [-2.65, 4.36, 22.75], [-2.31, 5.75, 20.58], [-5.05, 4.95, 20.59], [-3.0, 3.08, 20.54], [-4.11, 3.99, 18.37], [-3.41, 6.67, 18.35], [-1.49, 4.73, 18.27]], "relaxed_positions_A": [[-5.18, 8.63, 6.51], [-6.91, 6.9, 7.43], [-6.91, 8.63, 9.43], [-5.18, 6.9, 10.4], [-6.91, 6.9, 12.38], [-5.18, 8.63, 13.39], [-8.6, 6.89, 15.38], [-6.85, 5.06, 16.34], [-1.73, 5.17, 6.51], [-3.45, 3.45, 7.43], [-3.45, 5.17, 9.43], [-1.73, 3.45, 10.4], [-3.44, 3.48, 12.34], [-1.7, 5.21, 13.28], [-5.03, 3.53, 15.27], [-0.0, 5.18, 16.22], [-5.18, 5.17, 6.51], [-3.45, 6.9, 7.43], [-6.91, 5.17, 9.43], [-1.73, 6.9, 10.4], [-3.44, 6.94, 12.37], [-5.15, 5.22, 13.32], [-5.22, 6.92, 15.38], [-3.28, 5.25, 16.11], [-8.64, 8.63, 6.51], [-6.91, 10.35, 7.43], [0.0, 1.72, 9.43], [-8.63, 6.9, 10.4], [-6.91, 10.32, 12.37], [-8.66, 8.59, 13.32], [1.58, 3.37, 15.27], [-6.96, 8.74, 16.34], [-1.73, 1.72, 6.51], [0.0, 3.45, 7.43], [0.0, 5.17, 9.43], [1.73, 3.45, 10.4], [-0.01, 3.42, 12.34], [-1.75, 1.69, 13.28], [-1.73, 3.45, 15.2], [-0.17, 1.65, 16.11], [-9.21, 7.49, 29.33], [-6.49, 8.34, 29.42], [-7.33, 5.48, 29.42], [-6.91, 6.9, 27.24], [-6.21, 9.57, 27.23], [-4.16, 7.7, 27.23], [-5.18, 8.63, 25.04], [-7.85, 7.92, 25.05], [-5.97, 5.89, 25.05], [-9.21, 7.5, 22.87], [-6.57, 8.31, 22.89], [-7.25, 5.5, 22.89], [-6.91, 6.9, 20.78], [-6.21, 9.56, 20.74], [-4.16, 7.7, 20.74], [-5.18, 8.63, 18.65], [-7.88, 7.75, 18.54], [-5.94, 6.06, 18.53], [-0.0, 5.18, 29.33], [-0.74, 2.58, 29.42], [1.88, 3.18, 29.42], [-1.15, 1.15, 27.24], [-0.45, 3.81, 27.23], [1.6, 1.94, 27.23], [0.57, 2.88, 25.04], [-2.09, 2.17, 25.05], [3.24, 3.59, 25.05], [-0.0, 5.18, 22.82], [-0.81, 2.54, 22.83], [1.96, 3.24, 22.84], [-1.16, 1.15, 20.62], [-0.46, 3.81, 20.6], [1.6, 1.96, 20.65], [0.69, 2.94, 18.4], [-1.95, 2.17, 18.3], [-0.02, 0.26, 18.37], [-4.61, 6.34, 29.33], [-5.34, 3.73, 29.42], [-2.72, 4.33, 29.42], [-2.3, 5.75, 27.24], [-5.06, 4.96, 27.23], [-3.01, 3.09, 27.23], [-4.03, 4.03, 25.04], [-3.24, 6.77, 25.05], [-1.37, 4.74, 25.05], [-4.61, 6.31, 22.87], [-5.42, 3.66, 22.84], [-2.65, 4.36, 22.83], [-2.3, 5.76, 20.62], [-5.06, 4.94, 20.65], [-3.0, 3.09, 20.6], [-4.15, 3.96, 18.4], [-3.44, 6.64, 18.37], [-1.51, 4.73, 18.3]], "largest_force_eV_per_A": 0.023}, "notes_on_the_results": {"warnings": ["Alone, the slab of NbAs has rearranged, moving an atom of Nb by 2.1 Å. Its bare levels are that slab's, and the work is measured against it.", "The new slab is one more start, and not a search of the face's reconstructions, and the second joined cell is one more placing. A lower joined cell would have a higher work, and could have another line-up and dipole. The comparison with measurements had each search's own bare slabs and joined cell, so it doesn't test a work that is found this way."]}, "run_times": ["structure search with the learned potential PET-MAD and D3 (94 atoms): 122 s on 16 vCPUs (AMD EPYC).", "r²SCAN+rVV10 relaxation of a slab in our DFT code, 3 runs (40 to 94 atoms): 56 to 133 s each on 16 vCPUs (AMD EPYC).", "r²SCAN+rVV10 single point of a slab in our DFT code, 3 runs (40 to 94 atoms): 36 to 184 s each on 16 vCPUs (AMD EPYC).", "r²SCAN+rVV10 single point of a slab in our DFT code, 2 runs (94 atoms): 126 to 167 s each on 16 vCPUs (AMD EPYC, Intel Xeon).", "r²SCAN+rVV10 single point of a slab in our DFT code, 3 runs (40 to 54 atoms): 49 to 175 s each on 8 vCPUs (AMD EPYC, Intel Xeon).", "r²SCAN+rVV10 relaxation of a slab in our DFT code (40 atoms): 172 s on 8 vCPUs (Intel Xeon).", "search of a film's placings with the learned potential PET-MAD and D3 (94 atoms): 53 s on 16 vCPUs (AMD EPYC).", "r²SCAN+rVV10 relaxation of a slab in our DFT code (94 atoms): 392 s on 16 vCPUs (AMD EPYC)."]}